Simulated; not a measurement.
{"formula": "Pb2Nb2O3(SeO3)4", "space_group": "C2/c", "property": "relaxed structure and ground state", "method": {"name": "r²SCAN+D4", "program": "dft", "in_general": "The crystal is relaxed with density functional theory in a plane-wave PAW code, using r²SCAN+D4, with spin. That is r²SCAN, a meta-GGA functional, with the D4 correction for dispersion forces. DFT starts from a learned potential's guess (PET-MAD or PET-OMat) where that lies near the starting structure, and from the starting structure too where the guess goes far. A few collinear magnetic orders are tried wherever a moment survives, and the relaxation keeps the starting symmetry unless such an order lowers it. All this is at 0 K, for perfectly ordered crystals, without zero-point energy, spin–orbit coupling or a Hubbard U. D4 adds an attraction between pairs of atoms, whose strength goes by their elements, their numbers of neighbours and their estimated charges, and a term for triples. For many elements the pairs' strength can change abruptly with the number of neighbours, which put steps of up to 40 meV per atom in the energies of their measured crystals as we scaled the cells. Such steps turned up with Be, Na, Mg, K, Ca, Cr, Mn, Fe, Co, Ni, Rb, Sr, Tc, Ru, Pd, In, Sn, Cs, Ba, Eu, Re, Os, Tl and Pb, though seldom with some of them. Smaller ones, of up to about 7 meV per atom, also turned up with some of the other elements, most often Mo and W.", "caveats": ["Spin–orbit coupling, which is left out, may narrow this gap. In our tests on 186 insulators with lead, pooled over methods from PBE and r²SCAN to hybrids and G₀W₀, it took 0.3 eV off the gap in the median, and up to 1.4."]}, "notes": ["The dispersion term of r²SCAN+D4 can change abruptly with an atom's number of neighbours. As we scaled measured crystals' cells, this put steps of up to 13 meV per atom in the energies of some with Pb. We didn't check this crystal or its elements' references for such a step. One could make its cell and energy wrong."], "structure": {"cell": {"a": 26.6, "b": 7.017, "c": 7.67, "beta": 94.32}, "sites": [["Pb", "8f", 0.2027, 0.1124, 0.3117], ["Nb", "8f", 0.0711, 0.4916, 0.2383], ["Se", "8f", 0.0788, 0.0718, 0.5138], ["Se", "8f", 0.1887, 0.3905, 0.9385], ["O", "4e", 0, 0.4967, 0.25], ["O", "8f", 0.0745, 0.2271, 0.6884], ["O", "8f", 0.0751, 0.2211, 0.3346], ["O", "8f", 0.0756, 0.4252, 0.0133], ["O", "8f", 0.1398, 0.0161, 0.5297], ["O", "8f", 0.1486, 0.4945, 0.2858], ["O", "8f", 0.2167, 0.2332, 0.8115], ["O", "8f", 0.2342, 0.4382, 0.4522]], "relaxed_in": "r²SCAN+D4", "starting_structure": "a measured one from the Crystallography Open Database", "before_relaxation": {"space_group": "C2/c", "cell": {"a": 26.493, "b": 7.001, "c": 7.686, "beta": 94.5}, "sites": [["Pb", "8f", 0.2024, 0.1119, 0.3125], ["Nb", "8f", 0.071, 0.4913, 0.2371], ["Se", "8f", 0.0787, 0.0733, 0.5139], ["Se", "8f", 0.1888, 0.391, 0.938], ["O", "4e", 0, 0.4969, 0.25], ["O", "8f", 0.074, 0.2281, 0.6875], ["O", "8f", 0.0751, 0.2215, 0.3364], ["O", "8f", 0.0747, 0.4265, 0.0152], ["O", "8f", 0.1396, 0.0171, 0.532], ["O", "8f", 0.1481, 0.4935, 0.2856], ["O", "8f", 0.2171, 0.2339, 0.8131], ["O", "8f", 0.2345, 0.4374, 0.4517]]}}, "values": {"volume_Å3_per_atom": 15.52, "density_g_per_cm3": 5.38, "formation_energy_eV_per_atom": -1.619, "band_gap_eV": 3.03, "least_direct_gap_eV": 3.06, "magnetic_order": "none"}, "measured": ["Measured at an unlisted temperature: a = 26.493 Å, b = 7.001 Å, c = 7.686 Å and β = 94.50° (Li et al., Inorganic Chemistry, 2010; COD 4315915). The relaxed volume is 0.5% larger. In the measured cell, the relaxed fractional coordinates put every atom within 0.03 Å of its measured place."], "notes_on_the_results": {"notes": ["Relaxed Pb₂Nb₂O₃(SeO₃)₄: space group C2/c, 46 atoms in the primitive cell, 15.52 Å³ per atom, 5.38 g/cm³", "Neighbours: Pb has 8 O at 2.40 to 3.04 Å [1 more O at 3.50 Å]. Nb has 6 O at 1.80 to 2.18 Å [NbO₆ octahedron, uneven bonds, angles 81 to 101°]. Se1 and Se2 have 3 O at 1.66 to 1.74 Å [SeO₃ trigonal pyramid]. O1 has 2 Nb at 1.90 Å (178° apart). O2, O3 and O6 have 1 Se at 1.72 to 1.74 Å and 1 Nb at 2.01 to 2.07 Å (Se–O–Nb 133 to 149°). O4 has 2 Nb at 1.80 and 2.18 Å (149° apart). O5 and O7 have 1 Se at 1.66 to 1.68 Å and 2 Pb at 2.45 to 2.78 Å. O8 has 1 Se at 1.70 Å and 3 Pb (1 at 2.40, 1 at 2.64 and 1 at 2.99 Å). The shortest Nb–Nb distance is 3.80 Å.", "Formation energy: −1.619 eV per atom, from fcc Pb (space group Fm-3m), bcc Nb (space group Im-3m), trigonal Se (space group P3_121) and O₂ molecules.", "Magnetism: no moments survive from a start with parallel spins.", "Band gap (r²SCAN+D4): 3.03 eV, indirect, from a point near k = (0.29, 0.4, −0.16) to a point near k = (0, 0.2, 0). At their nearest, the two edges' k-points lie 0.23 Å⁻¹ apart. The least direct gap is 3.06 eV, at a point near k = (0.12, 0.36, −0.12). Spin–orbit coupling, which is left out, may narrow this gap. In our tests on 186 insulators with lead, pooled over methods from PBE and r²SCAN to hybrids and G₀W₀, it took 0.3 eV off the gap in the median, and up to 1.4. Here k is in the reciprocal axes of the conventional cell."]}, "run_times": {"this_calculation": ["The learned potential PET-MAD, first guess at the structure, which DFT may not use (46 atoms): 17 s on 4 vCPUs (AMD EPYC).", "r²SCAN+D4 single point, 2 runs (46 atoms): 23 s (15 k-points, spin-polarised) and 30 s (64 k-points) on 16 vCPUs.", "r²SCAN+D4 relaxation (46 atoms, 15 k-points, 10 steps): 26 s on 16 vCPUs (AMD EPYC).", "r²SCAN+D4 single point with band energies, 3 runs (46 atoms, 15 k-points): from 12 s (bands at 15 k-points) to 32 s (bands at 42 k-points) on 16 vCPUs, summing to 75 s.", "Together these used 42 vCPU-minutes."]}}